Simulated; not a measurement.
{"material": "amorphous Ge₄₁Te₅₉", "family": "selector and phase-change alloys", "design": {"base": "Ge", "second": "Te", "second_percent": 59, "third": null, "third_percent": 0, "fourth": null, "fourth_percent": 0}, "nominal_atomic_percent": {"Ge": 41.0, "Te": 59.0}, "method": "One cell of this glass, which learned potentials quenched from the melt and DFT then relaxed. One cell's values scatter about the glass's. The melts were cooled under a load, which was chosen to bring six trial glasses near their measured densities. So fast a quench leaves more disorder than a real glass has, and the composition may really crystallise or unmix. VASP then calculated the cells in r²SCAN+rVV10 at one k-point, without spin. A cell counts as relaxed if no force is over 0.15 eV/Å. A learned potential proposes how the ions follow a strain or a field, and directions in which it slides are pinned. That can leave one cell's modulus a fifth too high. The moduli are Voigt's averages, an upper bound. Neighbours are counted within 0.4 Å of the sum of their covalent radii but not across four-membered rings, and their means are over the atoms. The mean bond length averages each kind of bond's median. The formation energy is from the elements' crystals and molecules, whose runs had their own cutoff and k-meshes, with no correction. The electrons' responses are plain r²SCAN's. The spectrum is of independent electrons on a finer mesh, with the empty bands raised by HSE06's shift. Tauc's line is fitted where α is 100,000 to 400,000 per cm. The index is at 1550 nm, from that spectrum alone. The index leaves out the defects' absorption, below the Tauc gap or under 0.25 eV in r²SCAN. A nearly gapless cell's index can be a fifth from the others'.", "check_against_measurements": {"summary": "Against measurements on chalcogenide films and glasses, this method's mean error, and its root-mean-square error in a change, were: density 3% low and 4% (32 cases, and 1 with no value); Young's modulus 14% low and 20% (32 cases); index 7% high and 11% (18 cases); dielectric constant κ 4% high and 24% (8 cases, and 2 with no value); Tauc gap 22% low and 29% (27 cases). Over amorphous materials of all sorts, they were 1% high and 2% for 50 bond lengths, and 1% high and 13% for 53 coordination numbers. Between like materials the Tauc gap did no better than predicting no change. There were too few cases to judge dielectric constant κ. No formation energy or thermal conductivity was compared.", "properties": {"density": {"bar": "met", "least_change_taken_as_resolved": "10%"}, "Young's modulus": {"bar": "missed, with an error in a change of 20%, against a bar of 13% and 44% for predicting no change", "least_change_taken_as_resolved": "22%"}, "refractive index": {"bar": "missed, with an error in a change of 11%, against a bar of 3.5% and 22% for predicting no change", "least_change_taken_as_resolved": "13%"}, "mean bond length": {"bar": "missed, with an error in a change of 2.7% among films, against a bar of 2% and 22% for predicting no change", "least_change_taken_as_resolved": "4%"}, "mean coordination number": {"bar": "missed, with an error in a change of 13% (15% among films), against a bar of 10% and 69% for predicting no change", "least_change_taken_as_resolved": "17%"}}, "failed": {"Tauc gap, between like materials": "an error in a change of 29%, against a bar of 9% and 24% for predicting no change"}}, "atoms_in_the_cell": {"Ge": 41, "Te": 59}, "density_g_per_cm3": 5.573, "youngs_modulus_gpa": 29.332, "mean_coordination": 2.84, "mean_bond_length_angstrom": 2.692, "formation_energy_ev_per_atom": 0.055, "bulk_modulus_gpa": 21.294, "shear_modulus_gpa": 11.544, "failures": [], "structure_from_the_learned_potential": {"cubic_cell_side_angstrom": 14.648, "positions_angstrom": {"Ge": [[5.542, 5.617, 11.618], [12.356, 10.803, 3.522], [5.838, 12.842, 7.947], [12.18, 13.361, 4.071], [13.659, 12.17, 7.411], [5.458, 2.916, 0.562], [7.556, 9.95, 1.034], [10.358, 1.983, 13.514], [0.279, 10.157, 11.059], [2.062, 10.216, 3.697], [5.972, 9.229, 4.528], [6.203, 0.768, 11.774], [6.736, 2.656, 4.14], [6.609, 11.615, 4.352], [14.405, 2.276, 9.778], [11.363, 5.621, 9.745], [9.082, 0.966, 6.911], [4.379, 7.011, 0.012], [13.851, 4.869, 2.298], [0.052, 12.703, 10.729], [8.235, 3.677, 9.645], [7.263, 11.245, 11.516], [11.64, 8.718, 12.303], [9.139, 13.478, 1.081], [0.829, 8.087, 2.891], [11.47, 12.759, 12.597], [14.149, 14.429, 2.78], [1.908, 4.236, 13.405], [3.523, 12.423, 11.007], [8.856, 12.045, 5.271], [2.646, 10.824, 7.287], [14.19, 0.949, 13.544], [13.492, 8.602, 7.659], [2.415, 2.266, 3.784], [9.01, 2.488, 2.984], [8.497, 4.905, 7.514], [8.361, 7.541, 12.348], [0.145, 1.452, 6.51], [12.409, 4.853, 6.037], [6.42, 5.959, 6.617], [2.277, 4.811, 7.415]], "Te": [[14.467, 5.911, 14.351], [1.305, 8.19, 0.323], [13.205, 7.119, 10.865], [12.247, 10.667, 8.944], [8.88, 13.076, 12.685], [12.976, 7.384, 3.229], [8.148, 1.314, 0.544], [11.956, 14.471, 14.6], [0.484, 6.194, 6.087], [10.684, 7.653, 14.537], [14.231, 10.42, 5.553], [6.534, 1.862, 6.618], [13.362, 3.043, 12.255], [6.623, 7.475, 10.219], [6.812, 7.879, 2.46], [1.725, 5.581, 3.563], [4.767, 10.734, 9.095], [9.217, 4.955, 2.023], [13.03, 10.743, 13.336], [5.701, 5.128, 4.246], [6.479, 9.396, 13.379], [2.567, 10.329, 12.39], [3.685, 10.267, 1.499], [4.908, 0.23, 9.294], [9.116, 1.28, 9.615], [9.632, 14.202, 3.88], [10.304, 9.957, 5.014], [12.392, 13.991, 10.501], [6.749, 5.422, 13.901], [4.29, 6.349, 8.105], [12.338, 14.244, 6.552], [13.384, 2.803, 4.587], [11.294, 4.058, 0.433], [0.173, 12.253, 1.434], [9.639, 4.839, 11.562], [1.466, 4.35, 9.835], [7.341, 8.432, 6.585], [3.136, 6.449, 12.214], [2.851, 12.878, 1.197], [10.082, 6.943, 7.901], [9.707, 9.493, 10.828], [2.93, 2.486, 6.473], [8.462, 12.56, 7.826], [3.559, 8.682, 5.339], [4.058, 1.789, 13.246], [12.31, 3.499, 8.483], [1.374, 14.447, 4.662], [3.315, 4.688, 1.081], [9.776, 3.517, 5.751], [1.335, 8.935, 8.774], [5.451, 12.913, 12.833], [6.625, 12.356, 1.803], [10.15, 10.265, 0.718], [0.431, 1.801, 1.216], [4.851, 1.267, 2.853], [1.459, 14.311, 12.251], [4.809, 13.022, 5.52], [5.704, 3.45, 10.186], [1.199, 13.257, 8.4]]}}, "structure_relaxed_by_dft": {"cubic_cell_side_angstrom": 14.629, "positions_angstrom": {"Ge": [[5.521, 5.599, 11.657], [12.317, 10.571, 3.378], [5.921, 12.758, 7.928], [12.164, 13.265, 3.89], [13.689, 11.982, 7.307], [5.479, 2.801, 0.579], [7.651, 9.944, 1.018], [10.614, 2.395, 12.956], [0.29, 10.172, 11.006], [2.058, 10.297, 3.652], [5.941, 9.205, 4.495], [6.167, 0.675, 11.744], [6.735, 2.704, 4.166], [6.588, 11.596, 4.334], [14.349, 2.145, 9.762], [11.432, 5.66, 9.759], [9.184, 0.987, 6.959], [4.504, 6.967, 0.103], [13.834, 4.796, 2.289], [14.575, 12.718, 10.67], [8.177, 3.669, 9.685], [7.171, 11.317, 11.522], [11.608, 8.743, 12.195], [9.092, 13.549, 1.094], [0.804, 8.05, 2.945], [11.37, 12.754, 12.556], [14.101, 14.586, 2.65], [1.972, 4.259, 13.518], [3.468, 12.36, 10.887], [8.847, 11.994, 5.238], [2.704, 10.798, 7.21], [14.154, 0.933, 13.563], [13.524, 8.467, 7.715], [2.424, 2.272, 3.918], [8.972, 2.501, 2.888], [8.477, 4.952, 7.576], [8.285, 7.682, 12.47], [14.613, 1.286, 6.495], [12.359, 4.852, 6.079], [6.362, 5.977, 6.696], [2.296, 4.776, 7.524]], "Te": [[14.439, 5.884, 14.35], [1.269, 8.203, 0.351], [13.317, 7.203, 10.81], [12.177, 10.573, 8.864], [8.758, 13.154, 12.691], [12.887, 7.376, 3.224], [8.097, 1.392, 0.517], [11.896, 14.46, 14.549], [0.42, 6.122, 6.194], [10.728, 7.696, 14.52], [14.178, 10.174, 5.486], [6.623, 1.854, 6.66], [13.293, 3.058, 12.203], [6.739, 7.404, 10.248], [6.906, 7.853, 2.47], [1.659, 5.514, 3.632], [4.766, 10.647, 9.052], [9.252, 4.985, 1.993], [13.05, 10.703, 13.204], [5.567, 5.121, 4.36], [6.389, 9.453, 13.399], [2.522, 10.316, 12.366], [3.641, 10.2, 1.425], [4.924, 0.164, 9.233], [9.067, 1.276, 9.685], [9.607, 14.198, 3.898], [10.242, 9.854, 4.909], [12.253, 13.989, 10.418], [6.819, 5.404, 13.91], [4.229, 6.464, 8.185], [12.289, 13.998, 6.455], [13.236, 2.736, 4.622], [11.335, 4.037, 0.435], [0.238, 12.461, 1.232], [9.665, 4.84, 11.582], [1.499, 4.19, 9.946], [7.276, 8.451, 6.605], [3.156, 6.505, 12.294], [2.952, 12.899, 1.299], [10.12, 6.983, 7.931], [9.581, 9.567, 10.847], [2.917, 2.415, 6.612], [8.548, 12.486, 7.821], [3.52, 8.653, 5.277], [4.042, 1.732, 13.238], [12.271, 3.489, 8.512], [1.301, 14.421, 4.597], [3.388, 4.683, 1.21], [9.761, 3.527, 5.802], [1.4, 8.913, 8.765], [5.278, 12.872, 12.827], [6.629, 12.316, 1.793], [10.247, 10.375, 0.644], [0.6, 1.986, 1.11], [4.849, 1.259, 2.914], [1.438, 14.333, 12.161], [4.834, 13.079, 5.545], [5.605, 3.47, 10.178], [1.206, 13.154, 8.361]]}}, "run_times": ["melt and quench on a learned NEP in LAMMPS, and an anneal on PET-MAD-S 1.6, 6 runs (100 atoms): 1,029 to 1,489 s each on 4 vCPUs (AMD EPYC).", "r²SCAN+rVV10 relaxation in VASP, 5 runs (100 atoms): 427 to 947 s each on 16 vCPUs (AMD EPYC).", "r²SCAN response to a field in VASP, 2 runs (100 atoms): 2,420 to 4,039 s each on 16 vCPUs (AMD EPYC, Intel Xeon).", "r²SCAN+rVV10 force constants in VASP, 2 runs (100 atoms): 514 to 825 s each on 16 vCPUs (AMD EPYC).", "r²SCAN+rVV10 elastic constants in VASP, 5 runs (100 atoms): 837 to 1,385 s each on 16 vCPUs (AMD EPYC, Intel Xeon).", "HSE06 levels in VASP, 3 runs (100 atoms): 156 to 191 s each on 16 vCPUs (AMD EPYC, Intel Xeon).", "r²SCAN optical spectrum in VASP, 3 runs (100 atoms): 464 to 550 s each on 16 vCPUs (AMD EPYC, Intel Xeon).", "r²SCAN response to a field in VASP, with no result: 56 s on 16 vCPUs (Intel Xeon)."]}